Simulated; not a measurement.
{"formula": "Li2PtSi3", "space_group": "P6_3/mmc", "property": "electric field gradients and quadrupole couplings", "method": {"name": "r²SCAN", "program": "dft", "known_error": "In our tests on 74 crystals, 83 quadrupole couplings of various elements lay typically 10% from the measured ones, and within 25% four times in five, though small ones can be far off."}, "notes": ["The gradients are for atoms at rest. Vzz is the tensor's principal value of largest size. A coupling is the size of eQVzz/h, for the isotope's tabulated quadrupole moment Q (Stone, IAEA, INDC(NDS)-0833, 2021).", "Spin–orbit coupling is left out, which can move the gradients at and beside Pt. In our tests it moved some heavy elements' by next to nothing, and Bi's in Bi₂Se₃ by over half."], "caution": "Some of these results are doubtful; see the notes after them.", "values": {"sites": {"Li": {"Vzz_1e21_V_per_m2": 0.07, "asymmetry": 0.0, "Vzz_axis": "along c (towards a neighbouring Li)", "isotope": "7Li", "quadrupole_coupling_size_MHz": 0.071, "highest_NQR_line_MHz": 0.036}, "Pt": {"Vzz_1e21_V_per_m2": null}, "Si": {"Vzz_1e21_V_per_m2": -1.33, "asymmetry": 0.2}}}, "structure": {"cell": {"a": 5.054, "c": 7.799}, "sites": [["Li", "4f", "1/3", "2/3", 0.0658], ["Pt", "2a", 0, 0, 0], ["Si", "6h", 0.8237, 0.6474, 0.25]], "relaxed_in": "r²SCAN", "starting_structure": "a calculated one from the Open Quantum Materials Database"}, "ground_state": {"method": "r²SCAN", "program": "dft", "energy_above_hull_meV_per_atom": 0, "magnetic_order": "none"}, "notes_on_the_results": {"notes": ["In 10²¹ V/m², Vzz comes out as −3.88 (asymmetry 0.00) at Pt. That isn't given as a value, since this run lacks the harder PAW data that we use for that element.", "At Si, a coarser mesh of k-points may change the gradient by up to a quarter, or by 0.04 × 10²¹ V/m² where it is small."]}, "run_times": {"this_property": ["r²SCAN single point with electric field gradients (12 atoms, 1,352 k-points): 7 s on 16 vCPUs (Intel Xeon).", "r²SCAN single point with electric field gradients (12 atoms, 700 k-points): 12 s on 4 vCPUs (Intel Xeon).", "Together these used 2.7 vCPU-minutes."]}}